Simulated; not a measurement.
{"material": "amorphous Ti₀.₈Si₀.₂O₁.₇₁N₀.₁₉ on 4H-SiC", "family": "amorphous insulators on GaN and silicon carbide", "design": {"channel": "4H-SiC", "host": "Ti", "guest": "Si", "share": 0.2, "nitrogen": 0.1}, "what": "one periodic stack of amorphous Ti₀.₈Si₀.₂O₁.₇₁N₀.₁₉ and 4H-SiC(0001), with two interfaces", "formula": "Ti28C120H24N8O70Si127", "method": "Quenched from the melt with the learned potential PET-MAD, and partly relaxed in r²SCAN with the channel's inner planes held. The barriers use this stack's line-up, HSE06 edges for the channel, and dielectric-dependent PBE0 edges for the vibrating glass. The channel is two mirrored halves, whose backs are capped with hydrogen and face each other across a gap.", "check_against_measurements": {"summary": "Barriers for holes were compared with 18 photoemission values from three groups, mostly of simple oxides on GaN. A change of insulator within one group's values was 0.63 eV off, against 1.03 eV for predicting no change, but among the metal oxides alone it was hardly better than predicting no change. Barriers for electrons failed the same check (1.6 eV off, no better than no change), and oxynitrides, the interface's own dipole and the other properties are unchecked.", "properties": {"barrier for holes": {"bar": "missed, with an error in a change of 0.63 eV, where 0.5 was allowed and predicting no change gives 1.03", "least_change_taken_as_resolved": "0.65 eV"}}, "failed": {"barrier for electrons": "an error in a change of 1.63 eV, against a bar of 0.50 and 1.60 for predicting no change"}}, "known_limit": "Against 12 measured cases on GaN and SiC, ten of this method's conduction edges were within about 0.8 eV, as often high as low. MgO's was about 3 eV too low, and that of an oxide of Al and Ti 1.5 eV too high. So a change in the barrier for electrons between insulators was no better than predicting none.", "caveats": ["By our own rule, a cell is partly crystallised if its cations' strongest Bragg peak is over half a perfect crystal's. Glassy ones have 0.15 to 0.4 of it, and some lie between.", "The hybrid's gaps of these glasses can miss those of real films by about 2 eV either way. Silica's is 9.9 eV against a measured 8.9 (Afanas'ev and Stesmans, 2000), and MgO's barriers on GaN are 2.3 eV for holes and 0.1 for electrons, against a measured 1.2 and 2.8 (Supardan and colleagues, 2019)."], "quench_ps": 13.8, "partly_crystallised": false, "strongest_bragg_peak_of_the_cations": 0.352, "barriers_ev": {"electrons": -0.06, "holes": 1.586}, "r2scan_gap_at_one_k_point_ev": 1.574, "largest_force_left_ev_angstrom": 0.099, "structure_from_learned_potential": {"lattice_angstrom": [[9.228, 5.328, 0.0], [-9.228, 5.328, 0.0], [0.0, 0.0, 44.453]], "sites_fractional": [["Si", 0.9922, 0.4979, 0.6171], ["Si", 0.1632, 0.8397, 0.6155], ["Si", 0.9975, 0.0005, 0.6161], ["Si", 0.1684, 0.3446, 0.6197], ["Si", 0.3308, 0.67, 0.6145], ["Si", 0.3368, 0.1728, 0.6161], ["Si", 0.4973, 0.5026, 0.614], ["Si", 0.6642, 0.8385, 0.6164], ["Si", 0.4979, 0.0022, 0.6172], ["Si", 0.6669, 0.3442, 0.619], ["Si", 0.8362, 0.6735, 0.6163], ["Si", 0.836, 0.1701, 0.6172], ["C", 0.1617, 0.669, 0.6033], ["C", 0.3336, 0.0042, 0.6024], ["C", 0.1671, 0.1727, 0.6048], ["C", 0.3314, 0.504, 0.6014], ["C", 0.4981, 0.8373, 0.6019], ["C", 0.5004, 0.3363, 0.6012], ["C", 0.6669, 0.6717, 0.603], ["C", 0.832, 0.0026, 0.6022], ["C", 0.6667, 0.1719, 0.605], ["C", 0.8313, 0.5044, 0.6022], ["C", 0.9992, 0.8374, 0.6007], ["C", 0.0005, 0.336, 0.6026], ["Si", 0.165, 0.6666, 0.5601], ["Si", 0.3336, 0.0009, 0.5598], ["Si", 0.1668, 0.1684, 0.5608], ["Si", 0.3322, 0.4999, 0.5595], ["Si", 0.4999, 0.8343, 0.5596], ["Si", 0.5004, 0.3334, 0.5595], ["Si", 0.6671, 0.6678, 0.56], ["Si", 0.8331, 0.0005, 0.5599], ["Si", 0.6668, 0.1681, 0.561], ["Si", 0.8326, 0.5003, 0.5601], ["Si", 0.9997, 0.8338, 0.5592], ["Si", 0.0003, 0.3336, 0.5603], ["C", 0.1667, 0.5, 0.5458], ["C", 0.3333, 0.8333, 0.5458], ["C", 0.1667, 1.0, 0.5458], ["C", 0.3333, 0.3333, 0.5458], ["C", 0.5, 0.6667, 0.5458], ["C", 0.5, 0.1667, 0.5458], ["C", 0.6667, 0.5, 0.5458], ["C", 0.8333, 0.8333, 0.5458], ["C", 0.6667, 1.0, 0.5458], ["C", 0.8333, 0.3333, 0.5458], ["C", 0.0, 0.6667, 0.5458], ["C", 0.0, 0.1667, 0.5458], ["Si", 0.1667, 0.5, 0.5032], ["Si", 0.3333, 0.8333, 0.5032], ["Si", 0.1667, 1.0, 0.5032], ["Si", 0.3333, 0.3333, 0.5032], ["Si", 0.5, 0.6667, 0.5032], ["Si", 0.5, 0.1667, 0.5032], ["Si", 0.6667, 0.5, 0.5032], ["Si", 0.8333, 0.8333, 0.5032], ["Si", 0.6667, 1.0, 0.5032], ["Si", 0.8333, 0.3333, 0.5032], ["Si", 0.0, 0.6667, 0.5032], ["Si", 0.0, 0.1667, 0.5032], ["C", 0.1667, 0.6667, 0.489], ["C", 0.3333, 0.0, 0.489], ["C", 0.1667, 0.1667, 0.489], ["C", 0.3333, 0.5, 0.489], ["C", 0.5, 0.8333, 0.489], ["C", 0.5, 0.3333, 0.489], ["C", 0.6667, 0.6667, 0.489], ["C", 0.8333, 0.0, 0.489], ["C", 0.6667, 0.1667, 0.489], ["C", 0.8333, 0.5, 0.489], ["C", 0.0, 0.8333, 0.489], ["C", 0.0, 0.3333, 0.489], ["Si", 0.1667, 0.6667, 0.4465], ["Si", 0.3333, 0.0, 0.4465], ["Si", 0.1667, 0.1667, 0.4465], ["Si", 0.3333, 0.5, 0.4465], ["Si", 0.5, 0.8333, 0.4465], ["Si", 0.5, 0.3333, 0.4465], ["Si", 0.6667, 0.6667, 0.4465], ["Si", 0.8333, 0.0, 0.4465], ["Si", 0.6667, 0.1667, 0.4465], ["Si", 0.8333, 0.5, 0.4465], ["Si", 0.0, 0.8333, 0.4465], ["Si", 0.0, 0.3333, 0.4465], ["C", 1.0, 0.5, 0.4325], ["C", 0.1667, 0.8333, 0.4325], ["C", 0.0, 0.0, 0.4325], ["C", 0.1667, 0.3333, 0.4325], ["C", 0.3333, 0.6667, 0.4325], ["C", 0.3333, 0.1667, 0.4325], ["C", 0.5, 0.5, 0.4325], ["C", 0.6667, 0.8333, 0.4325], ["C", 0.5, 1.0, 0.4325], ["C", 0.6667, 0.3333, 0.4325], ["C", 0.8333, 0.6667, 0.4325], ["C", 0.8333, 0.1667, 0.4325], ["Si", 1.0, 0.5, 0.3899], ["Si", 0.1667, 0.8333, 0.3899], ["Si", 0.0, 0.0, 0.3899], ["Si", 0.1667, 0.3333, 0.3899], ["Si", 0.3333, 0.6667, 0.3899], ["Si", 0.3333, 0.1667, 0.3899], ["Si", 0.5, 0.5, 0.3899], ["Si", 0.6667, 0.8333, 0.3899], ["Si", 0.5, 1.0, 0.3899], ["Si", 0.6667, 0.3333, 0.3899], ["Si", 0.8333, 0.6667, 0.3899], ["Si", 0.8333, 0.1667, 0.3899], ["C", 0.1667, 0.6667, 0.3757], ["C", 0.3333, 0.0, 0.3757], ["C", 0.1667, 0.1667, 0.3757], ["C", 0.3333, 0.5, 0.3757], ["C", 0.5, 0.8333, 0.3757], ["C", 0.5, 0.3333, 0.3757], ["C", 0.6667, 0.6667, 0.3757], ["C", 0.8333, 0.0, 0.3757], ["C", 0.6667, 0.1667, 0.3757], ["C", 0.8333, 0.5, 0.3757], ["C", 0.0, 0.8333, 0.3757], ["C", 0.0, 0.3333, 0.3757], ["H", 0.1667, 0.6667, 0.3517], ["H", 0.3333, 0.0, 0.3517], ["H", 0.1667, 0.1667, 0.3517], ["H", 0.3333, 0.5, 0.3517], ["H", 0.5, 0.8333, 0.3517], ["H", 0.5, 0.3333, 0.3517], ["H", 0.6667, 0.6667, 0.3517], ["H", 0.8333, 0.0, 0.3517], ["H", 0.6667, 0.1667, 0.3517], ["H", 0.8333, 0.5, 0.3517], ["H", 0.0, 0.8333, 0.3517], ["H", 0.0, 0.3333, 0.3517], ["Si", 0.9996, 0.5001, 0.9997], ["Si", 0.1636, 0.8337, 0.0002], ["Si", 0.0007, 0.0006, 0.0001], ["Si", 0.1644, 0.331, 0.0004], ["Si", 0.3348, 0.6704, 0.9981], ["Si", 0.3332, 0.166, 0.0006], ["Si", 0.5027, 0.5017, 0.0014], ["Si", 0.6687, 0.8363, 0.0021], ["Si", 0.5016, 0.0058, 0.998], ["Si", 0.6648, 0.3321, 0.9989], ["Si", 0.8338, 0.6706, 0.0011], ["Si", 0.831, 0.167, 0.9999], ["C", 0.1672, 0.6679, 0.0132], ["C", 0.3328, 0.9991, 0.0135], ["C", 0.1671, 0.166, 0.0146], ["C", 0.3335, 0.5022, 0.0129], ["C", 0.5, 0.8374, 0.013], ["C", 0.4994, 0.3331, 0.0143], ["C", 0.6669, 0.668, 0.0156], ["C", 0.8358, 0.0025, 0.0144], ["C", 0.6649, 0.1681, 0.0143], ["C", 0.8319, 0.5006, 0.0131], ["C", 0.9999, 0.8347, 0.015], ["C", 0.9994, 0.3343, 0.0141], ["Si", 0.167, 0.6669, 0.0562], ["Si", 0.3336, 0.9998, 0.0564], ["Si", 0.1666, 0.1663, 0.0568], ["Si", 0.3333, 0.5007, 0.0562], ["Si", 0.4996, 0.8345, 0.0561], ["Si", 0.5, 0.333, 0.0567], ["Si", 0.6668, 0.6667, 0.0573], ["Si", 0.8341, 0.0007, 0.0567], ["Si", 0.6659, 0.1667, 0.0564], ["Si", 0.8328, 0.4996, 0.0562], ["Si", 0.0001, 0.8337, 0.057], ["Si", 0.9996, 0.3335, 0.0564], ["C", 0.1667, 0.5, 0.0707], ["C", 0.3333, 0.8333, 0.0707], ["C", 0.1667, 1.0, 0.0707], ["C", 0.3333, 0.3333, 0.0707], ["C", 0.5, 0.6667, 0.0707], ["C", 0.5, 0.1667, 0.0707], ["C", 0.6667, 0.5, 0.0707], ["C", 0.8333, 0.8333, 0.0707], ["C", 0.6667, 1.0, 0.0707], ["C", 0.8333, 0.3333, 0.0707], ["C", 0.0, 0.6667, 0.0707], ["C", 0.0, 0.1667, 0.0707], ["Si", 0.1667, 0.5, 0.1133], ["Si", 0.3333, 0.8333, 0.1133], ["Si", 0.1667, 1.0, 0.1133], ["Si", 0.3333, 0.3333, 0.1133], ["Si", 0.5, 0.6667, 0.1133], ["Si", 0.5, 0.1667, 0.1133], ["Si", 0.6667, 0.5, 0.1133], ["Si", 0.8333, 0.8333, 0.1133], ["Si", 0.6667, 1.0, 0.1133], ["Si", 0.8333, 0.3333, 0.1133], ["Si", 0.0, 0.6667, 0.1133], ["Si", 0.0, 0.1667, 0.1133], ["C", 0.1667, 0.6667, 0.1275], ["C", 0.3333, 0.0, 0.1275], ["C", 0.1667, 0.1667, 0.1275], ["C", 0.3333, 0.5, 0.1275], ["C", 0.5, 0.8333, 0.1275], ["C", 0.5, 0.3333, 0.1275], ["C", 0.6667, 0.6667, 0.1275], ["C", 0.8333, 0.0, 0.1275], ["C", 0.6667, 0.1667, 0.1275], ["C", 0.8333, 0.5, 0.1275], ["C", 0.0, 0.8333, 0.1275], ["C", 0.0, 0.3333, 0.1275], ["Si", 0.1667, 0.6667, 0.1699], ["Si", 0.3333, 0.0, 0.1699], ["Si", 0.1667, 0.1667, 0.1699], ["Si", 0.3333, 0.5, 0.1699], ["Si", 0.5, 0.8333, 0.1699], ["Si", 0.5, 0.3333, 0.1699], ["Si", 0.6667, 0.6667, 0.1699], ["Si", 0.8333, 0.0, 0.1699], ["Si", 0.6667, 0.1667, 0.1699], ["Si", 0.8333, 0.5, 0.1699], ["Si", 0.0, 0.8333, 0.1699], ["Si", 0.0, 0.3333, 0.1699], ["C", 1.0, 0.5, 0.184], ["C", 0.1667, 0.8333, 0.184], ["C", 0.0, 0.0, 0.184], ["C", 0.1667, 0.3333, 0.184], ["C", 0.3333, 0.6667, 0.184], ["C", 0.3333, 0.1667, 0.184], ["C", 0.5, 0.5, 0.184], ["C", 0.6667, 0.8333, 0.184], ["C", 0.5, 1.0, 0.184], ["C", 0.6667, 0.3333, 0.184], ["C", 0.8333, 0.6667, 0.184], ["C", 0.8333, 0.1667, 0.184], ["Si", 1.0, 0.5, 0.2266], ["Si", 0.1667, 0.8333, 0.2266], ["Si", 0.0, 0.0, 0.2266], ["Si", 0.1667, 0.3333, 0.2266], ["Si", 0.3333, 0.6667, 0.2266], ["Si", 0.3333, 0.1667, 0.2266], ["Si", 0.5, 0.5, 0.2266], ["Si", 0.6667, 0.8333, 0.2266], ["Si", 0.5, 1.0, 0.2266], ["Si", 0.6667, 0.3333, 0.2266], ["Si", 0.8333, 0.6667, 0.2266], ["Si", 0.8333, 0.1667, 0.2266], ["C", 0.1667, 0.6667, 0.2408], ["C", 0.3333, 0.0, 0.2408], ["C", 0.1667, 0.1667, 0.2408], ["C", 0.3333, 0.5, 0.2408], ["C", 0.5, 0.8333, 0.2408], ["C", 0.5, 0.3333, 0.2408], ["C", 0.6667, 0.6667, 0.2408], ["C", 0.8333, 0.0, 0.2408], ["C", 0.6667, 0.1667, 0.2408], ["C", 0.8333, 0.5, 0.2408], ["C", 0.0, 0.8333, 0.2408], ["C", 0.0, 0.3333, 0.2408], ["H", 0.1667, 0.6667, 0.2648], ["H", 0.3333, 0.0, 0.2648], ["H", 0.1667, 0.1667, 0.2648], ["H", 0.3333, 0.5, 0.2648], ["H", 0.5, 0.8333, 0.2648], ["H", 0.5, 0.3333, 0.2648], ["H", 0.6667, 0.6667, 0.2648], ["H", 0.8333, 0.0, 0.2648], ["H", 0.6667, 0.1667, 0.2648], ["H", 0.8333, 0.5, 0.2648], ["H", 0.0, 0.8333, 0.2648], ["H", 0.0, 0.3333, 0.2648], ["O", 0.3282, 0.3183, 0.921], ["Ti", 0.3518, 0.7043, 0.9199], ["O", 0.9594, 0.3374, 0.858], ["O", 0.1531, 0.5226, 0.701], ["Ti", 0.9017, 0.1569, 0.8784], ["O", 0.956, 0.6576, 0.9143], ["O", 0.5273, 0.5081, 0.9643], ["Ti", 0.526, 0.2593, 0.7938], ["O", 0.6558, 0.8532, 0.6531], ["O", 0.4034, 0.0644, 0.7929], ["O", 0.9196, 0.8569, 0.8075], ["O", 0.9472, 0.8784, 0.7519], ["Si", 0.7089, 0.9853, 0.821], ["O", 0.0016, 0.5043, 0.963], ["Ti", 0.8098, 0.6445, 0.8817], ["N", 0.9964, 0.5977, 0.7535], ["O", 0.0643, 0.1474, 0.8574], ["Ti", 0.5547, 0.3347, 0.8749], ["O", 0.3311, 0.8623, 0.9152], ["N", 0.1736, 0.3777, 0.6579], ["O", 0.1975, 0.0499, 0.8305], ["O", 0.0114, 0.9982, 0.9628], ["Ti", 0.9772, 0.9422, 0.842], ["Ti", 0.1069, 0.46, 0.8303], ["O", 0.7372, 0.1478, 0.828], ["O", 0.5743, 0.2716, 0.8356], ["O", 0.8124, 0.799, 0.9137], ["Ti", 0.127, 0.6842, 0.7199], ["N", 0.6572, 0.3731, 0.6573], ["O", 0.154, 0.8148, 0.8032], ["O", 0.1809, 0.8713, 0.7445], ["Ti", 0.0102, 0.8405, 0.937], ["N", 0.0054, 0.698, 0.6951], ["O", 0.4689, 0.793, 0.8768], ["O", 0.329, 0.8296, 0.6988], ["Ti", 0.7925, 0.4884, 0.7563], ["O", 0.9653, 0.7963, 0.8647], ["O", 0.018, 0.1844, 0.9104], ["O", 0.7685, 0.468, 0.8628], ["O", 0.3807, 0.0914, 0.7145], ["Si", 0.2784, 0.9628, 0.8173], ["O", 0.3972, 0.3439, 0.8626], ["N", 0.7993, 0.9635, 0.8523], ["O", 0.4322, 0.6297, 0.6961], ["O", 0.1762, 0.5595, 0.9087], ["O", 0.6712, 0.6818, 0.8659], ["Ti", 0.2417, 0.2499, 0.8373], ["Si", 0.2166, 0.0272, 0.7296], ["O", 0.4784, 0.4819, 0.6502], ["Ti", 0.1518, 0.1866, 0.9351], ["O", 0.648, 0.3227, 0.962], ["Ti", 0.8287, 0.9939, 0.6841], ["Ti", 0.6633, 0.8312, 0.8844], ["O", 0.7311, 0.5232, 0.7182], ["O", 0.8521, 0.1653, 0.6539], ["O", 0.1598, 0.0005, 0.9183], ["O", 0.1545, 0.3098, 0.9644], ["Ti", 0.2481, 0.3066, 0.774], ["O", 0.9614, 0.472, 0.653], ["Ti", 0.3276, 0.9857, 0.6803], ["Si", 0.2772, 0.5363, 0.677], ["N", 0.1609, 0.3376, 0.81], ["Ti", 0.6636, 0.6862, 0.9422], ["O", 0.7255, 0.0388, 0.9018], ["Ti", 0.7006, 0.1623, 0.9339], ["Si", 0.4943, 0.3545, 0.6679], ["O", 0.6268, 0.4836, 0.909], ["Ti", 0.0188, 0.7678, 0.7734], ["Ti", 0.5274, 0.5047, 0.7338], ["O", 0.3384, 0.6791, 0.9613], ["O", 0.3669, 0.188, 0.6538], ["O", 0.8604, 0.6912, 0.6528], ["O", 0.4973, 0.0224, 0.9606], ["O", 0.5568, 0.3837, 0.7603], ["O", 0.8645, 0.3754, 0.7047], ["O", 0.3469, 0.9191, 0.8453], ["O", 0.3475, 0.4594, 0.7518], ["O", 0.9805, 0.9752, 0.6525], ["Ti", 0.5015, 0.8231, 0.6834], ["O", 0.1403, 0.9814, 0.6959], ["O", 0.2038, 0.1418, 0.7511], ["Ti", 0.9827, 0.3243, 0.6831], ["O", 0.3381, 0.1654, 0.9632], ["O", 0.3714, 0.2968, 0.8022], ["O", 0.1498, 0.8388, 0.9629], ["O", 0.157, 0.867, 0.652], ["Ti", 0.3523, 0.0248, 0.9313], ["Ti", 0.7935, 0.3429, 0.8305], ["N", 0.4933, 0.1902, 0.9087], ["O", 0.6704, 0.825, 0.9656], ["O", 0.9676, 0.483, 0.8137], ["O", 0.4771, 0.9843, 0.6545], ["O", 0.6522, 0.9408, 0.7049], ["O", 0.5312, 0.696, 0.9179], ["O", 0.9554, 0.1656, 0.7037], ["O", 0.4552, 0.3753, 0.7013], ["O", 0.5368, 0.8623, 0.8219], ["O", 0.8623, 0.8553, 0.6964], ["Si", 0.3996, 0.7999, 0.8445], ["O", 0.3335, 0.6721, 0.6516], ["Ti", 0.7846, 0.8143, 0.7714], ["Ti", 0.8317, 0.5052, 0.6845], ["Ti", 0.9914, 0.5048, 0.9228], ["O", 0.6281, 0.6901, 0.7479], ["O", 0.7601, 0.9624, 0.7885], ["O", 0.8436, 0.3305, 0.9124], ["O", 0.8374, 0.6932, 0.9643], ["Si", 0.9896, 0.839, 0.6762], ["N", 0.8058, 0.1576, 0.9626], ["Ti", 0.4997, 0.3415, 0.9363], ["O", 0.8042, 0.6332, 0.7792], ["O", 0.2685, 0.6385, 0.8372], ["O", 0.7288, 0.335, 0.7884]]}, "structure_after_r2scan": {"lattice_angstrom": [[9.228, 5.328, 0.0], [-9.228, 5.328, 0.0], [0.0, 0.0, 44.453]], "sites_fractional": [["Si", 0.9923, 0.4949, 0.6168], ["Si", 0.1634, 0.8369, 0.6152], ["Si", 0.9974, 0.9973, 0.6162], ["Si", 0.1683, 0.3408, 0.619], ["Si", 0.3309, 0.6671, 0.6141], ["Si", 0.3366, 0.1696, 0.6159], ["Si", 0.4967, 0.4995, 0.614], ["Si", 0.6643, 0.8355, 0.6162], ["Si", 0.4982, 0.9992, 0.6169], ["Si", 0.6671, 0.3414, 0.6184], ["Si", 0.8365, 0.6703, 0.6161], ["Si", 0.8362, 0.1671, 0.617], ["C", 0.162, 0.6665, 0.6033], ["C", 0.3338, 0.0016, 0.6023], ["C", 0.1669, 0.1693, 0.6048], ["C", 0.3318, 0.5016, 0.6012], ["C", 0.4983, 0.8347, 0.6018], ["C", 0.5001, 0.334, 0.6011], ["C", 0.6667, 0.6686, 0.6032], ["C", 0.8324, 0.0002, 0.6022], ["C", 0.667, 0.1694, 0.6049], ["C", 0.8318, 0.5021, 0.6021], ["C", 0.9992, 0.835, 0.6007], ["C", 0.0003, 0.3334, 0.6024], ["Si", 0.165, 0.6662, 0.5601], ["Si", 0.3336, 0.0005, 0.5597], ["Si", 0.1666, 0.1676, 0.5608], ["Si", 0.3323, 0.4995, 0.5594], ["Si", 0.5, 0.8338, 0.5596], ["Si", 0.5003, 0.333, 0.5594], ["Si", 0.667, 0.6672, 0.5601], ["Si", 0.8332, 0.0, 0.5599], ["Si", 0.6668, 0.1675, 0.5609], ["Si", 0.8327, 0.4999, 0.56], ["Si", 0.9997, 0.8334, 0.5592], ["Si", 0.0003, 0.3331, 0.5602], ["C", 0.1667, 0.5, 0.5458], ["C", 0.3333, 0.8333, 0.5458], ["C", 0.1667, 1.0, 0.5458], ["C", 0.3333, 0.3333, 0.5458], ["C", 0.5, 0.6667, 0.5458], ["C", 0.5, 0.1667, 0.5458], ["C", 0.6667, 0.5, 0.5458], ["C", 0.8333, 0.8333, 0.5458], ["C", 0.6667, 1.0, 0.5458], ["C", 0.8333, 0.3333, 0.5458], ["C", 0.0, 0.6667, 0.5458], ["C", 0.0, 0.1667, 0.5458], ["Si", 0.1667, 0.5, 0.5032], ["Si", 0.3333, 0.8333, 0.5032], ["Si", 0.1667, 1.0, 0.5032], ["Si", 0.3333, 0.3333, 0.5032], ["Si", 0.5, 0.6667, 0.5032], ["Si", 0.5, 0.1667, 0.5032], ["Si", 0.6667, 0.5, 0.5032], ["Si", 0.8333, 0.8333, 0.5032], ["Si", 0.6667, 1.0, 0.5032], ["Si", 0.8333, 0.3333, 0.5032], ["Si", 0.0, 0.6667, 0.5032], ["Si", 0.0, 0.1667, 0.5032], ["C", 0.1667, 0.6667, 0.489], ["C", 0.3333, 0.0, 0.489], ["C", 0.1667, 0.1667, 0.489], ["C", 0.3333, 0.5, 0.489], ["C", 0.5, 0.8333, 0.489], ["C", 0.5, 0.3333, 0.489], ["C", 0.6667, 0.6667, 0.489], ["C", 0.8333, 0.0, 0.489], ["C", 0.6667, 0.1667, 0.489], ["C", 0.8333, 0.5, 0.489], ["C", 0.0, 0.8333, 0.489], ["C", 0.0, 0.3333, 0.489], ["Si", 0.1667, 0.6667, 0.4465], ["Si", 0.3333, 0.0, 0.4465], ["Si", 0.1667, 0.1667, 0.4465], ["Si", 0.3333, 0.5, 0.4465], ["Si", 0.5, 0.8333, 0.4465], ["Si", 0.5, 0.3333, 0.4465], ["Si", 0.6667, 0.6667, 0.4465], ["Si", 0.8333, 0.0, 0.4465], ["Si", 0.6667, 0.1667, 0.4465], ["Si", 0.8333, 0.5, 0.4465], ["Si", 0.0, 0.8333, 0.4465], ["Si", 0.0, 0.3333, 0.4465], ["C", 1.0, 0.5, 0.4325], ["C", 0.1667, 0.8333, 0.4325], ["C", 0.0, 0.0, 0.4325], ["C", 0.1667, 0.3333, 0.4325], ["C", 0.3333, 0.6667, 0.4325], ["C", 0.3333, 0.1667, 0.4325], ["C", 0.5, 0.5, 0.4325], ["C", 0.6667, 0.8333, 0.4325], ["C", 0.5, 1.0, 0.4325], ["C", 0.6667, 0.3333, 0.4325], ["C", 0.8333, 0.6667, 0.4325], ["C", 0.8333, 0.1667, 0.4325], ["Si", 1.0, 0.5, 0.3899], ["Si", 0.1667, 0.8333, 0.3899], ["Si", 0.0, 0.0, 0.3899], ["Si", 0.1667, 0.3333, 0.3899], ["Si", 0.3333, 0.6667, 0.3899], ["Si", 0.3333, 0.1667, 0.3899], ["Si", 0.5, 0.5, 0.3899], ["Si", 0.6667, 0.8333, 0.3899], ["Si", 0.5, 1.0, 0.3899], ["Si", 0.6667, 0.3333, 0.3899], ["Si", 0.8333, 0.6667, 0.3899], ["Si", 0.8333, 0.1667, 0.3899], ["C", 0.1667, 0.6667, 0.3757], ["C", 0.3333, 0.0, 0.3757], ["C", 0.1667, 0.1667, 0.3757], ["C", 0.3333, 0.5, 0.3757], ["C", 0.5, 0.8333, 0.3757], ["C", 0.5, 0.3333, 0.3757], ["C", 0.6667, 0.6667, 0.3757], ["C", 0.8333, 0.0, 0.3757], ["C", 0.6667, 0.1667, 0.3757], ["C", 0.8333, 0.5, 0.3757], ["C", 0.0, 0.8333, 0.3757], ["C", 0.0, 0.3333, 0.3757], ["H", 0.1667, 0.6667, 0.3517], ["H", 0.3333, 0.0, 0.3517], ["H", 0.1667, 0.1667, 0.3517], ["H", 0.3333, 0.5, 0.3517], ["H", 0.5, 0.8333, 0.3517], ["H", 0.5, 0.3333, 0.3517], ["H", 0.6667, 0.6667, 0.3517], ["H", 0.8333, 0.0, 0.3517], ["H", 0.6667, 0.1667, 0.3517], ["H", 0.8333, 0.5, 0.3517], ["H", 0.0, 0.8333, 0.3517], ["H", 0.0, 0.3333, 0.3517], ["Si", 0.0007, 0.4974, 0.0002], ["Si", 0.165, 0.8304, 0.0005], ["Si", 0.0017, 0.9974, 0.0001], ["Si", 0.1653, 0.3281, 0.0002], ["Si", 0.3354, 0.6665, 0.9983], ["Si", 0.3339, 0.163, 0.0006], ["Si", 0.5035, 0.4981, 0.0012], ["Si", 0.6689, 0.8339, 0.0021], ["Si", 0.5022, 0.002, 0.9986], ["Si", 0.665, 0.3295, 0.9994], ["Si", 0.8354, 0.6678, 0.0016], ["Si", 0.8318, 0.164, 0.9996], ["C", 0.1683, 0.6652, 0.0134], ["C", 0.3336, 0.9967, 0.0137], ["C", 0.1678, 0.1636, 0.0144], ["C", 0.3345, 0.4989, 0.0127], ["C", 0.5004, 0.8342, 0.0133], ["C", 0.4995, 0.3304, 0.0145], ["C", 0.6674, 0.6656, 0.0153], ["C", 0.8365, 0.9997, 0.0143], ["C", 0.666, 0.1655, 0.0143], ["C", 0.833, 0.4981, 0.0134], ["C", 0.0014, 0.8323, 0.0151], ["C", 0.0003, 0.3314, 0.014], ["Si", 0.1672, 0.6665, 0.0563], ["Si", 0.3335, 0.9993, 0.0564], ["Si", 0.1667, 0.1658, 0.0567], ["Si", 0.3334, 0.4999, 0.0561], ["Si", 0.4997, 0.8338, 0.0562], ["Si", 0.4997, 0.3325, 0.0568], ["Si", 0.6667, 0.6663, 0.0572], ["Si", 0.8343, 0.0003, 0.0567], ["Si", 0.6662, 0.1663, 0.0564], ["Si", 0.833, 0.4992, 0.0563], ["Si", 0.0003, 0.8334, 0.0571], ["Si", 0.9997, 0.3327, 0.0564], ["C", 0.1667, 0.5, 0.0707], ["C", 0.3333, 0.8333, 0.0707], ["C", 0.1667, 1.0, 0.0707], ["C", 0.3333, 0.3333, 0.0707], ["C", 0.5, 0.6667, 0.0707], ["C", 0.5, 0.1667, 0.0707], ["C", 0.6667, 0.5, 0.0707], ["C", 0.8333, 0.8333, 0.0707], ["C", 0.6667, 1.0, 0.0707], ["C", 0.8333, 0.3333, 0.0707], ["C", 0.0, 0.6667, 0.0707], ["C", 0.0, 0.1667, 0.0707], ["Si", 0.1667, 0.5, 0.1133], ["Si", 0.3333, 0.8333, 0.1133], ["Si", 0.1667, 1.0, 0.1133], ["Si", 0.3333, 0.3333, 0.1133], ["Si", 0.5, 0.6667, 0.1133], ["Si", 0.5, 0.1667, 0.1133], ["Si", 0.6667, 0.5, 0.1133], ["Si", 0.8333, 0.8333, 0.1133], ["Si", 0.6667, 1.0, 0.1133], ["Si", 0.8333, 0.3333, 0.1133], ["Si", 0.0, 0.6667, 0.1133], ["Si", 0.0, 0.1667, 0.1133], ["C", 0.1667, 0.6667, 0.1275], ["C", 0.3333, 0.0, 0.1275], ["C", 0.1667, 0.1667, 0.1275], ["C", 0.3333, 0.5, 0.1275], ["C", 0.5, 0.8333, 0.1275], ["C", 0.5, 0.3333, 0.1275], ["C", 0.6667, 0.6667, 0.1275], ["C", 0.8333, 0.0, 0.1275], ["C", 0.6667, 0.1667, 0.1275], ["C", 0.8333, 0.5, 0.1275], ["C", 0.0, 0.8333, 0.1275], ["C", 0.0, 0.3333, 0.1275], ["Si", 0.1667, 0.6667, 0.1699], ["Si", 0.3333, 0.0, 0.1699], ["Si", 0.1667, 0.1667, 0.1699], ["Si", 0.3333, 0.5, 0.1699], ["Si", 0.5, 0.8333, 0.1699], ["Si", 0.5, 0.3333, 0.1699], ["Si", 0.6667, 0.6667, 0.1699], ["Si", 0.8333, 0.0, 0.1699], ["Si", 0.6667, 0.1667, 0.1699], ["Si", 0.8333, 0.5, 0.1699], ["Si", 0.0, 0.8333, 0.1699], ["Si", 0.0, 0.3333, 0.1699], ["C", 1.0, 0.5, 0.184], ["C", 0.1667, 0.8333, 0.184], ["C", 0.0, 0.0, 0.184], ["C", 0.1667, 0.3333, 0.184], ["C", 0.3333, 0.6667, 0.184], ["C", 0.3333, 0.1667, 0.184], ["C", 0.5, 0.5, 0.184], ["C", 0.6667, 0.8333, 0.184], ["C", 0.5, 1.0, 0.184], ["C", 0.6667, 0.3333, 0.184], ["C", 0.8333, 0.6667, 0.184], ["C", 0.8333, 0.1667, 0.184], ["Si", 1.0, 0.5, 0.2266], ["Si", 0.1667, 0.8333, 0.2266], ["Si", 0.0, 0.0, 0.2266], ["Si", 0.1667, 0.3333, 0.2266], ["Si", 0.3333, 0.6667, 0.2266], ["Si", 0.3333, 0.1667, 0.2266], ["Si", 0.5, 0.5, 0.2266], ["Si", 0.6667, 0.8333, 0.2266], ["Si", 0.5, 1.0, 0.2266], ["Si", 0.6667, 0.3333, 0.2266], ["Si", 0.8333, 0.6667, 0.2266], ["Si", 0.8333, 0.1667, 0.2266], ["C", 0.1667, 0.6667, 0.2408], ["C", 0.3333, 0.0, 0.2408], ["C", 0.1667, 0.1667, 0.2408], ["C", 0.3333, 0.5, 0.2408], ["C", 0.5, 0.8333, 0.2408], ["C", 0.5, 0.3333, 0.2408], ["C", 0.6667, 0.6667, 0.2408], ["C", 0.8333, 0.0, 0.2408], ["C", 0.6667, 0.1667, 0.2408], ["C", 0.8333, 0.5, 0.2408], ["C", 0.0, 0.8333, 0.2408], ["C", 0.0, 0.3333, 0.2408], ["H", 0.1667, 0.6667, 0.2648], ["H", 0.3333, 0.0, 0.2648], ["H", 0.1667, 0.1667, 0.2648], ["H", 0.3333, 0.5, 0.2648], ["H", 0.5, 0.8333, 0.2648], ["H", 0.5, 0.3333, 0.2648], ["H", 0.6667, 0.6667, 0.2648], ["H", 0.8333, 0.0, 0.2648], ["H", 0.6667, 0.1667, 0.2648], ["H", 0.8333, 0.5, 0.2648], ["H", 0.0, 0.8333, 0.2648], ["H", 0.0, 0.3333, 0.2648], ["O", 0.3345, 0.311, 0.9211], ["Ti", 0.354, 0.6886, 0.9201], ["O", 0.9684, 0.3131, 0.8587], ["O", 0.1544, 0.5133, 0.7002], ["Ti", 0.9117, 0.1318, 0.878], ["O", 0.9581, 0.6458, 0.9155], ["O", 0.5316, 0.5022, 0.9641], ["Ti", 0.5355, 0.2324, 0.7938], ["O", 0.6567, 0.8486, 0.653], ["O", 0.413, 0.0377, 0.7926], ["O", 0.9303, 0.8291, 0.8072], ["O", 0.948, 0.8481, 0.7512], ["Si", 0.7185, 0.9595, 0.8215], ["O", 0.0037, 0.4983, 0.9636], ["Ti", 0.8126, 0.6199, 0.8817], ["N", 0.0047, 0.577, 0.7524], ["O", 0.0751, 0.1176, 0.8584], ["Ti", 0.5661, 0.3103, 0.8752], ["O", 0.336, 0.8495, 0.9154], ["N", 0.1735, 0.3714, 0.6574], ["O", 0.2058, 0.0212, 0.83], ["O", 0.0153, 0.9916, 0.9628], ["Ti", 0.9858, 0.9161, 0.8418], ["Ti", 0.1173, 0.4341, 0.8313], ["O", 0.7478, 0.1231, 0.8277], ["O", 0.5873, 0.2465, 0.8357], ["O", 0.8116, 0.7851, 0.9132], ["Ti", 0.1324, 0.6745, 0.7184], ["N", 0.6587, 0.3703, 0.6568], ["O", 0.1637, 0.7864, 0.8022], ["O", 0.1848, 0.8531, 0.7442], ["Ti", 0.0134, 0.8317, 0.9372], ["N", 0.0052, 0.6892, 0.695], ["O", 0.4745, 0.7741, 0.878], ["O", 0.3271, 0.8211, 0.6973], ["Ti", 0.8036, 0.4624, 0.7549], ["O", 0.9711, 0.772, 0.8649], ["O", 0.0248, 0.1693, 0.9106], ["O", 0.7806, 0.4505, 0.8619], ["O", 0.3801, 0.0791, 0.7146], ["Si", 0.2863, 0.9342, 0.8165], ["O", 0.4069, 0.3151, 0.8635], ["N", 0.8098, 0.9392, 0.8525], ["O", 0.4327, 0.6246, 0.6956], ["O", 0.1775, 0.5451, 0.909], ["O", 0.6745, 0.6581, 0.8656], ["Ti", 0.2523, 0.2195, 0.8384], ["Si", 0.217, 0.0094, 0.7301], ["O", 0.4753, 0.4745, 0.6503], ["Ti", 0.1609, 0.1798, 0.9362], ["O", 0.6469, 0.3191, 0.9627], ["Ti", 0.8276, 0.9855, 0.6839], ["Ti", 0.6696, 0.807, 0.8844], ["O", 0.735, 0.509, 0.719], ["O", 0.8539, 0.1609, 0.6538], ["O", 0.1633, 0.989, 0.9183], ["O", 0.1573, 0.3053, 0.9641], ["Ti", 0.2604, 0.2851, 0.7756], ["O", 0.9612, 0.4661, 0.6529], ["Ti", 0.3286, 0.9806, 0.6793], ["Si", 0.2798, 0.5296, 0.6762], ["N", 0.1715, 0.3103, 0.8117], ["Ti", 0.6686, 0.6842, 0.9439], ["O", 0.7347, 0.0264, 0.901], ["Ti", 0.705, 0.1459, 0.9327], ["Si", 0.4956, 0.3489, 0.6674], ["O", 0.6334, 0.4607, 0.9075], ["Ti", 0.0229, 0.7424, 0.7734], ["Ti", 0.5394, 0.4804, 0.735], ["O", 0.3405, 0.6714, 0.9615], ["O", 0.3686, 0.1822, 0.6537], ["O", 0.8627, 0.6848, 0.6528], ["O", 0.4994, 0.0152, 0.9611], ["O", 0.5631, 0.3521, 0.76], ["O", 0.8669, 0.3678, 0.7049], ["O", 0.3549, 0.893, 0.8448], ["O", 0.358, 0.4362, 0.7532], ["O", 0.9803, 0.9693, 0.6527], ["Ti", 0.5012, 0.8161, 0.6828], ["O", 0.1398, 0.9709, 0.6965], ["O", 0.2012, 0.1168, 0.7531], ["Ti", 0.9853, 0.3155, 0.6825], ["O", 0.3378, 0.1581, 0.963], ["O", 0.3834, 0.2713, 0.8035], ["O", 0.1539, 0.8322, 0.9631], ["O", 0.1576, 0.8633, 0.6519], ["Ti", 0.3537, 0.0093, 0.932], ["Ti", 0.8036, 0.3172, 0.8298], ["N", 0.4978, 0.1729, 0.9093], ["O", 0.6713, 0.8253, 0.9653], ["O", 0.9809, 0.4528, 0.8126], ["O", 0.4784, 0.9798, 0.6542], ["O", 0.6523, 0.9352, 0.7045], ["O", 0.5318, 0.6748, 0.9183], ["O", 0.9573, 0.1577, 0.7032], ["O", 0.4585, 0.3646, 0.7013], ["O", 0.5473, 0.8346, 0.8229], ["O", 0.8616, 0.847, 0.6964], ["Si", 0.4084, 0.7749, 0.8451], ["O", 0.3339, 0.6661, 0.6512], ["Ti", 0.7891, 0.7859, 0.7718], ["Ti", 0.8351, 0.4966, 0.6837], ["Ti", 0.9929, 0.4927, 0.9236], ["O", 0.6312, 0.6666, 0.7489], ["O", 0.7702, 0.9374, 0.7891], ["O", 0.8402, 0.3228, 0.9132], ["O", 0.8402, 0.689, 0.9647], ["Si", 0.9897, 0.832, 0.6762], ["N", 0.8104, 0.1503, 0.962], ["Ti", 0.5064, 0.3328, 0.9364], ["O", 0.8107, 0.6047, 0.779], ["O", 0.2796, 0.6125, 0.8382], ["O", 0.7397, 0.3117, 0.7885]]}, "definitions": "The barrier for holes is the channel's valence edge less the insulator's, and that for electrons is the insulator's conduction edge less the channel's. By our own rule, the glass's valence edge passes over one filled level for every 20 anions, which in oxides usually puts it 0.2 to 0.7 eV under the highest, and with nitrogen can put it further. Its conduction edge passes over up to as many empty levels that are spread over fewer than ten atoms.", "run_times": ["r²SCAN and HSE06 on the channel's crystal (8 atoms): 8 s on 16 vCPUs (Intel Xeon).", "melt, quench and vibrations of the glass with PET-MAD, 6 runs (102 atoms): 1,655 to 2,467 s each on 4 vCPUs (AMD EPYC).", "r²SCAN relaxation of the glass in the DFT code, 6 runs (102 atoms): 143 to 379 s each on 16 vCPUs (AMD EPYC, Intel Xeon).", "levels of the glass in the DFT code, once with HSE06 and twice with dielectric-dependent PBE0, 6 runs (102 atoms): 258 to 703 s each on 16 vCPUs (AMD EPYC, Intel Xeon).", "melt and quench of the insulator on the channel with PET-MAD, 10 runs (281 atoms): 1,160 to 2,213 s each on 16 vCPUs (AMD EPYC).", "r²SCAN relaxation of the stack in the DFT code, 10 runs (377 atoms): 191 to 463 s each on 16 vCPUs (AMD EPYC, Intel Xeon)."]}